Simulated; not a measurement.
{"step": "WO2F* → WOF* + O*", "face": "tetragonal WSi₂(112)", "about": "Part of a network of reactions for the thermal atomic layer deposition of WSi2 on itself. The slab was cut from the crystal at rev-vdW-DF2's lattice (a = 3.226, c = 7.858 Å), and is 8.4 Å thick, with its lowest 57% of atoms held and Si outermost. In rev-vdW-DF2 it had the lowest surface energy of 19 endings of 9 low-index faces that aren't polar, each in its smallest cell, at chemical potentials midway between those of the film's equilibria with its two neighbouring solids. In rev-vdW-DF2's tests of this slab with Cl, CO and an adatom, a finer k-mesh than the energies' moved an energy of adsorption by up to 0.005 eV (0.3%), a wider cell (where the site was the same) by 0.04 eV (2.4%), and more held layers by 0.09 eV (5.5%), where the percentages are of those energies' mean size. Its outer atoms shift off their symmetric places, in patterns that lie within 0.02 eV a cell of one another. The film is taken to be this form of the crystal, though it may grow in another, or be amorphous.", "method": "Plane-wave PAW DFT in our DFT code. rev-vdW-DF2 made the structures and vibrations, from starts that learned potentials proposed, and r²SCAN+rVV10, optB88-vdW and RPBE are single points on those structures. optB88-vdW is close kin to rev-vdW-DF2, so their agreement shows little, and RPBE has no dispersion, so it binds large fragments too weakly. A star marks what is adsorbed. Each fragment is alone in its cell on a clean face, where a film that grows is crowded and rough. Energies are electronic, with no zero-point energy unless they say so. The slab is W24Si60, with its lowest 48 atoms held, in a cell of 1.24 nm² by 25 Å, with a dipole correction. Its k-mesh is 2×2 shifted for structures and 3×3 for energies, which are extrapolated from a Gaussian smearing of 0.2 eV. Each energy had a search for lower electronic states. rev-vdW-DF2's also tested for a magnet, and the other methods have spin only where it found one. Wavenumbers are with the slab held still, so by the reduced mass the stretch of a bond to one of its atoms is too low, by up to about half where that atom is much the lighter. Reactants and products are each at their lowest found, and apart, from runs that aren't among those timed here. Atoms count as bonded within 1.22 times the sum of their covalent radii plus 0.1 Å, and hollows of different stacking aren't told apart.", "search": "The learned potential PET-MAD began 18 scans and 40 guesses with the bonds half made, and refined the lowest, which it also tried at 24 other places. Another learned potential climbed from 32 copies of the lowest tops. DFT tried 2 of the lowest paths, and a lower one may exist. Moves between sites and conformers are taken to be faster than the step. One calculator jumped between all these structures, which is the likely cause of any warning on its trajectory's energy.", "known_errors": ["Against 15 barriers of small molecules on Ru, Rh, Ir and NiAl, derived from measurements (three are those of functionals that match molecular beams, one of them RPBE), the mean absolute error was 0.41 eV (46% of the mean size) in rev-vdW-DF2, 0.50 (55%) in r²SCAN+rVV10, 0.35 (39%) in optB88-vdW and 0.16 (18%) in RPBE. On average rev-vdW-DF2 put the 7 from the gas 0.56 eV (77%) too low, the 5 splittings on the surface 0.29 eV (31%) too low and the 3 recombinations 0.28 eV (22%) too high. In rev-vdW-DF2, 29 differences between them of over 0.2 eV (0.87 on average) were 58% off, and 86% had the right sign. So rev-vdW-DF2 missed our pass mark (0.2 eV and 25%, with differences under 50% off and 85% right in sign). RPBE met it. Trends between faces are barely tested. No measured case had a halogen, a precursor or a large ligand, or was on Mo or a silicide.", "In all 26 whole reactions that were checked against tabulated enthalpies (of metal halides, carbonyls and RuO₄), all four methods put the way from the gaseous precursor to the film too far uphill, by a mean 1.6 to 1.9 eV a molecule (47% to 57% of the mean size). Their spread doesn't show this error, and how it's shared among the steps is unknown.", "A random 162 steps were searched again on PET-MAD alone, about three times as hard and from another seed. In rev-vdW-DF2 its top was over 0.1 eV lower (about 14% of a typical barrier) in 24, and that much higher in 11. Only 10 of the lower ones were converged saddles that lead to the products, and those were at most 0.5 eV lower.", "As a test of the program alone, VASP made r²SCAN+rVV10 single points on the same structures for 1099 steps of smaller fragments without spin. Its barriers differed from our DFT code's by a mean 0.004 eV (0.6% of their mean size), and by at most 0.03."], "outcome": "The top is a saddle that was converged on DFT's forces, with a negative curvature along its mode. DFT relaxations from its two sides gave the structures before and after it. Those could stop at 0.05 eV/Å, so either may be a shelf and no true minimum.", "top_above_the_reactants_eV": {"rev-vdW-DF2": 1.11, "r²SCAN+rVV10": 1.24, "optB88-vdW": 1.09, "RPBE": 1.24, "range": "0.15 eV, 13% of their mean size (0.15 eV without RPBE)"}, "reaction_energy_eV": {"rev-vdW-DF2": 0.07, "r²SCAN+rVV10": -0.01, "optB88-vdW": 0.05, "RPBE": 0.13, "range": "0.14 eV, of values near zero (0.08 eV without RPBE)", "signs": "too near zero to tell"}, "rates": {"about": "By transition-state theory, at kT/h over the highest in free energy of the top and the two sides, with no tunnelling, diffusion or count of equivalent paths. Where two fragments meet, a constant is per site, and is to be multiplied by both coverages. The adsorbate's atoms vibrate harmonically on a rigid slab, with imaginary modes and those under 50 cm⁻¹ raised to that, which understates the entropy of what is loosely bound.", "°C": [200, 300, 400], "forward": {"rev-vdW-DF2_zero_point_change_to_the_top_eV": -0.02, "rev-vdW-DF2_prefactor_over_the_top_at_300_°C_per_s": "4.2e+12", "log10_rate_constant_per_s": {"rev-vdW-DF2": [1.0, 3.0, 4.5], "r²SCAN+rVV10": [-0.4, 1.9, 3.5], "optB88-vdW": [1.3, 3.3, 4.7], "RPBE": [-0.4, 1.9, 3.5], "range": [1.7, 1.4, 1.2], "range_without_RPBE": [1.7, 1.4, 1.2]}}, "backward": {"rev-vdW-DF2_zero_point_change_to_the_top_eV": -0.01, "rev-vdW-DF2_prefactor_over_the_top_at_300_°C_per_s": "3.4e+12", "log10_rate_constant_per_s": {"rev-vdW-DF2": [1.6, 3.5, 4.9], "r²SCAN+rVV10": [-0.7, 1.6, 3.3], "optB88-vdW": [1.7, 3.6, 4.9], "RPBE": [0.9, 2.9, 4.4], "range": [2.4, 2.0, 1.6], "range_without_RPBE": [2.4, 2.0, 1.6]}}}, "in_rev-vdW-DF2": {"apart": {"WO2F*": "W to 5 Si and 2 W; O to 1 Si (×2)", "WOF*": "W to 5 Si and 2 W; O to 1 Si", "O*": "O to 2 Si"}, "along_the_path": {"before": {"eV_against_the_top_on_the_structures_mesh": -0.14, "parting_W1–O3_Å": 2.29, "bonded": "W to 5 Si and 2 W; O to 1 Si and 1 W; O to 1 Si"}, "top": {"eV_against_the_top_on_the_structures_mesh": 0.0, "parting_W1–O3_Å": 3.39, "bonded": "W to 5 Si and 2 W; O to 1 Si and 1 W; O to 1 Si"}, "after": {"eV_against_the_top_on_the_structures_mesh": -0.04, "parting_W1–O3_Å": 3.66, "bonded": "W to 5 Si and 2 W; O to 2 Si and 1 W; O to 1 Si"}}, "at_the_top": {"bonds_to_the_slab_Å": {"W1–Si(s)": [2.52, 2.53, 2.58, 2.67, 2.79], "W1–W(s)": [3.13, 3.38], "O3–Si(s)": [1.65], "O3–W(s)": [2.2], "O4–Si(s)": [1.68]}, "own_bonds_Å": {"W1–F2": 1.9, "W1–O4": 1.95}, "bader_charge_e": -2.2, "bader_charges_e": {"W1": 1.12, "F2": -0.63, "O3": -1.36, "O4": -1.34}, "work_function_eV": {"clean": 4.63, "with_it": 4.97}, "d_band_centre_of_the_bonded_atoms_when_clean_eV": -0.31, "largest_move_of_a_slab_atom_Å": 0.55, "wavenumbers_cm-1": "91 108 115 138 160 167 233 315 533 598 604 648", "structure_Å": "W1 0.00 0.00 0.81; F2 1.04 -0.07 2.39; O3 2.35 -2.42 0.46; O4 -1.74 0.57 1.48; Si(s) 0.08 -0.13 -1.77; W(s) 2.60 -0.94 -1.14; W(s) -0.68 2.28 -1.23; Si(s) 1.69 1.48 -0.37; Si(s) -1.61 -1.68 -0.51; Si(s) 0.72 -2.34 0.20; Si(s) -2.50 0.98 0.04"}}, "doubts": ["Some of these results are doubtful; see the notes after them."], "notes_on_the_results": {"doubts": ["O* moves distant atoms of the slab by up to 0.49 Å, so its energy may include a change of the face itself.", "On a rigid slab the saddle has no imaginary mode, so its lowest one is left out of the rates.", "The top moves distant atoms of the slab by up to 0.45 Å, so its energy may include a change of the face itself."]}, "run_times": ["a search for a fragment's poses with the learned potential PET-MAD (88 atoms): 566 s on 16 vCPUs (AMD EPYC).", "a search for a step's saddles with the learned potential PET-MAD (88 atoms): 758 s on 16 vCPUs (AMD EPYC).", "rev-vdW-DF2 search for a saddle and its ends in our DFT code, with the learned potential PET-MAD choosing the steps (88 atoms): 1,929 s on 16 vCPUs (AMD EPYC).", "rev-vdW-DF2 relaxation of a slab in our DFT code (84 atoms): 26 s on 16 vCPUs (AMD EPYC).", "rev-vdW-DF2 single point on a slab in our DFT code, with a search for lower electronic states, 3 runs (84 to 88 atoms): 16 to 256 s each on 16 vCPUs (AMD EPYC).", "r²SCAN+rVV10 single point on a slab in our DFT code, with a search for lower electronic states, 2 runs (84 to 88 atoms): 82 to 139 s each on 16 vCPUs (AMD EPYC).", "optB88-vdW single point on a slab in our DFT code, with a search for lower electronic states, 2 runs (84 to 88 atoms): 29 to 61 s each on 16 vCPUs (AMD EPYC).", "RPBE single point on a slab in our DFT code, with a search for lower electronic states, 2 runs (84 to 88 atoms): 19 to 56 s each on 16 vCPUs (AMD EPYC).", "searches for saddles and their ends with a learned potential, and not DFT (88 atoms): 20 s on one shared H100.", "rev-vdW-DF2 force constants of an adsorbate by finite differences in our DFT code (88 atoms): 337 s on 16 vCPUs (AMD EPYC)."]}